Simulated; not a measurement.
{"formula": "Ge3SiTe4", "space_group": "Pmn2_1", "property": "band gap under pressure", "method": {"name": "r²SCAN+rVV10, from cells of slightly less and more volume with the shape and atoms relaxed, at 0 K", "program": "dft", "known_error": "In our tests of r²SCAN on nine mostly stiff crystals without moments, the gap's dE/d ln V was on average 1.0 eV from the measured one and its dE/dP 7 meV per GPa, though a soft crystal's error per GPa can be many times that."}, "notes": ["The remaining notes are on the crystal's structure and ground state.", "The ground state's two gaps alone don't show whether spin–orbit coupling has inverted the bands."], "caution": "Some of these results are doubtful; see the notes after them.", "values": {"gap_slope_with_pressure_meV_per_GPa": -178, "gap_slope_with_log_volume_eV": 6.36, "least_direct_gap_slope_with_log_volume_eV": 6.39, "hydrostatic_bulk_modulus_GPa": 35.8}, "structure": {"cell": {"a": 11.828, "b": 5.929, "c": 5.978}, "sites": [["Ge", "2a", 0, 0.233, 0], ["Ge", "4b", 0.25, 0.2628, 0.4998], ["Si", "2a", 0, 0.7764, 0.4968], ["Te", "2a", 0, 0.244, 0.5379], ["Te", "2a", 0, 0.7507, 0.0476], ["Te", "4b", 0.2465, 0.7504, 0.5385]], "relaxed_in": "r²SCAN+rVV10", "starting_structure": "a calculated one from the Alexandria database"}, "ground_state": {"method": "r²SCAN+rVV10", "program": "dft", "energy_above_hull_meV_per_atom": 110, "band_gap_eV": 0.22, "band_gap_with_spin_orbit_eV": 0.13, "magnetic_order": "none"}, "notes_on_the_results": {"notes": ["With 1% less and more volume (steps of 0.01 in ln V), and the shape and atoms relaxed, the pressure changes by +0.38 and −0.34 GPa, which is a bulk modulus of 35.8 GPa. Each 1% of volume changes a by 0.26%, b by 0.37% and c by 0.38%.", "The r²SCAN+rVV10 gap changes by −61 meV when squeezed and by +66 meV when stretched, so dE/d ln V is 6.36 eV and dE/dP is −178.0 meV per GPa.", "The least direct gap changes by −62 meV when squeezed and by +66 meV when stretched, so its dE/d ln V is 6.39 eV and its dE/dP is −178.7 meV per GPa.", "Its elastic constants didn't settle whether the structure is mechanically stable, and these results are for it with its symmetry kept.", "Spin–orbit coupling may invert the bands, and these values, which leave it out, could then be far off.", "The remaining notes are on the crystal's structure and ground state.", "In r²SCAN+rVV10, a gap as narrow as this crystal's is often half the real one, or less."]}, "run_times": {"this_property": ["r²SCAN+rVV10 relaxation in a fixed cell, 8 runs (16 atoms, 100 k-points): from 17 s (1 step) to 53 s (6 steps) on 16 vCPUs (AMD EPYC), summing to 4.1 min.", "r²SCAN+rVV10 single point with band energies, 3 runs (16 atoms, 64 k-points, bands at 99 k-points): 21 to 27 s each on 16 vCPUs (AMD EPYC), summing to 75 s.", "Together these used 85 vCPU-minutes."]}}